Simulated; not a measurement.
{"formula": "Pt5Se4", "space_group": "P2_1/c", "property": "dilute substitutional solute", "of": {"solute": "Cu"}, "method": {"name": "r²SCAN supercell, relaxed in a fixed cell and corrected for its strain", "program": "dft", "known_error": "In pure non-magnetic metals, plain r²SCAN missed 22 measured heats of solution by 0.13 eV on average and up to 0.5, 32 changes of volume by 0.6 Å³ and up to 3.8, with transition metals' the worst, and 18 bindings with a vacancy by 0.07 eV and up to 0.2, and all three heats at saturation were 0.3 to 0.7 eV too high; no compound was checked."}, "notes": ["One atom of Cu took the place of one of Pt or Se in a supercell of 72 atoms that repeats every 11.4 Å, and the atoms were relaxed in the fixed cell. Each of five unlike sites was calculated.", "An element's sites are numbered in the order in which the structure lists them.", "The values leave out spin–orbit coupling."], "values": {"replaces": "Pt", "site": ["Pt", "4e", 0.2232, 0.1616, 0.673], "heat_of_solution_from_its_element_eV": 0.52, "chemical_potential_of_the_replaced_atom_for_that_heat_from_its_element_eV": -0.21, "heat_of_solution_at_saturation_eV": 0.68, "change_of_volume_Å3_per_solute_atom": -1.7}, "structure": {"cell": {"a": 6.622, "b": 4.648, "c": 11.21, "beta": 101.6}, "sites": [["Pt", "2a", 0, 0, 0], ["Pt", "4e", 0.2232, 0.1616, 0.673], ["Pt", "4e", 0.3315, 0.6684, 0.0023], ["Se", "4e", 0.0887, 0.135, 0.3622], ["Se", "4e", 0.4861, 0.5399, 0.3559]], "relaxed_in": "r²SCAN", "starting_structure": "a measured one from the Crystallography Open Database"}, "ground_state": {"method": "r²SCAN", "program": "dft", "energy_above_hull_meV_per_atom": 0, "magnetic_order": "none"}, "notes_on_the_results": {"notes": ["Its heat of solution on Pt2 is 0.52 eV, counted from fcc Cu (space group Fm-3m). That is for the growth of the host that favours the solute most, with a chemical potential, counted from the element at 0 K, of −0.21 eV for Pt, in equilibrium with solid PtSe₂ from the Materials Project. The heat would be 0.59 eV on Pt3, 0.65 eV on Pt1, 1.06 eV on Se2 and 1.82 eV on Se1, in the growth that favours each. So those differences needn't be site preferences. The Cu prefers the site of Pt2 to that of Se2 by 0.80 eV where the host is grown poorest in Pt, and the site of Pt2 to that of Se2 by 0.33 eV where it is poorest in Se. At saturation the heat on Pt2 is 0.68 eV, with chemical potentials, counted from the elements at 0 K, of −0.16 eV for Cu and −0.21 eV for Pt, in equilibrium with solid PtCu from the Materials Project and solid PtSe₂ from the Materials Project. The higher the heat at saturation, the less dissolves.", "With the Cu on Pt2, relaxing moves the nearest atoms: 4 Se by 0.03 Å inwards on average; 2 Pt by 0.01 Å inwards on average. The Cu stays on the site, and as nearest neighbours has 4 Se at 2.39 to 2.64 Å and 2 Pt at 2.63 to 2.70 Å. By the cell's stress and the host's bulk modulus, each atom of Cu would shrink the crystal by 1.7 Å³, or 9% of a mean atom's volume. The Cu has next to no moment.", "On Pt3 the Cu would change the volume by −2.0 Å³, and has 3 Se at 2.43 to 2.49 Å and 3 Pt at 2.63 to 2.70 Å. On Pt1 it would change the volume by −1.7 Å³, and has 2 Se at 2.42 Å and 4 Pt at 2.66 Å. On Se2 it would change the volume by −4.2 Å³, and has 4 Pt at 2.50 to 2.55 Å. On Se1 it would change the volume by −3.0 Å³, and has 4 Pt at 2.49 to 2.57 Å.", "No site between the atoms was calculated. Each cell was relaxed again after the Cu had been pushed 0.3 Å off its place, so that no symmetry could hold it. That gained no more than 0.02 eV. A lower form may still have been missed. Zero-point motion and the entropy of vibrations are left out."]}, "run_times": {"this_property": ["Choice of a supercell: 3 s on 16 vCPUs (AMD EPYC).", "r²SCAN single point (18 atoms, 500 k-points): 55 s on 16 vCPUs (AMD EPYC).", "r²SCAN single point, 12 runs: from 35 s (18 atoms, 500 k-points) to 9.3 min (72 atoms, 5×5×5 k-mesh) on 16 vCPUs (AMD EPYC), summing to 51 min.", "r²SCAN relaxation in a fixed cell, 15 runs (72 atoms, 16 k-points): from 82 s (4 steps) to 3.1 min (6 steps) on 16 vCPUs (AMD EPYC), summing to 33 min.", "Together these used 23 vCPU-hours.", "Its runs, timed or not, include those on the perfect crystal, but not any shared ones behind its elements' energies and its competing phases."]}}